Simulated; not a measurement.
{"material": "Mn₃PtN on AlGaN₂(0001)", "family": "contacts to nitride semiconductors", "design": {"semiconductor": "AlGaN2", "face": "(0001)", "contact": "Mn3PtN"}, "method": "Our DFT code. The contact is strained by up to 7% to fit the semiconductor's face, in up to eight orientations. For each, the learned potential PET-MAD searches where the two crystals end and how their outer atoms lie. Cells are ranked by its interface energy plus its energy for straining 1 nm of the contact. The lowest four, of those within 0.4 J/m² of the lowest, are relaxed in r²SCAN with PAW at 480 eV. Each alternates semiconductor and contact, with no vacuum and two interfaces, which are searched separately. Unless the face is polar, its barrier is the mean of the two. The electrostatic potential in the semiconductor's middle places the bulk's HSE06 band edges against r²SCAN's Fermi level, and the result is the mean over the cells. A cell's k-mesh is shifted to leave out the zone's centre and its other high-symmetry points, so that r²SCAN's narrow gap holds the Fermi level back less. VASP supplied the edges' small steps from the k-mesh to the true extrema, and the valence edge's rise by spin–orbit coupling.", "check_against_measurements": {"summary": "This method failed its comparison with measurements on such contacts. Against published electron barriers of 13 contacts on GaN and AlN, it was 1.16 eV off (root mean square), though studies of n-type and p-type layers differ by more than that among themselves. Within one study, the difference between two contacts was 1.00 eV off, which is worse than the 0.42 eV of predicting none. AlGaN₂, BN, most compounds and interface energies are unchecked. That comparison came before the search was made to favour stoichiometric faces, and a rerun of most of its cases was still worse than predicting none. The calculated gaps of GaN and AlN are 3.15 and 5.61 eV, against a measured 3.43 (Liu et al., MRS Proceedings) and 6.02 (Physical Review B 82, 075208, 2010). So these values are this method's, and aren't known to be a real contact's.", "properties": {}}, "no_result": "2 of its 2 cells gave no result, as their electrons didn't reach self-consistency, their distances or energies were impossible, or their runs were lost.", "run_times": ["structure search with the learned potential PET-MAD, 2 runs (82 to 140 atoms): 472 to 661 s each on 16 vCPUs (AMD EPYC, Intel Xeon)."]}